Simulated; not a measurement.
{"material": "amorphous Ge₄₀S₃₄Se₂₆", "family": "selector and phase-change alloys", "design": {"base": "Ge", "second": "Se", "second_percent": 26, "third": "S", "third_percent": 34, "fourth": null, "fourth_percent": 0}, "nominal_atomic_percent": {"Ge": 40.0, "S": 34.0, "Se": 26.0}, "method": "One cell of this glass, which learned potentials quenched from the melt and DFT then relaxed. One cell's values scatter about the glass's. The melts were cooled under a load, which was chosen to bring six trial glasses near their measured densities. So fast a quench leaves more disorder than a real glass has, and the composition may really crystallise or unmix. VASP then calculated the cells in r²SCAN+rVV10 at one k-point, without spin. A cell counts as relaxed if no force is over 0.15 eV/Å. A learned potential proposes how the ions follow a strain or a field, and directions in which it slides are pinned. That can leave one cell's modulus a fifth too high. The moduli are Voigt's averages, an upper bound. Neighbours are counted within 0.4 Å of the sum of their covalent radii but not across four-membered rings, and their means are over the atoms. The mean bond length averages each kind of bond's median. The formation energy is from the elements' crystals and molecules, whose runs had their own cutoff and k-meshes, with no correction. The electrons' responses are plain r²SCAN's. The spectrum is of independent electrons on a finer mesh, with the empty bands raised by HSE06's shift. Tauc's line is fitted where α is 100,000 to 400,000 per cm. The index is at 1550 nm, from that spectrum alone. The index leaves out the defects' absorption, below the Tauc gap or under 0.25 eV in r²SCAN. A nearly gapless cell's index can be a fifth from the others'.", "check_against_measurements": {"summary": "Against measurements on chalcogenide films and glasses, this method's mean error, and its root-mean-square error in a change, were: density 3% low and 4% (32 cases, and 1 with no value); Young's modulus 14% low and 20% (32 cases); index 7% high and 11% (18 cases); dielectric constant κ 4% high and 24% (8 cases, and 2 with no value); Tauc gap 22% low and 29% (27 cases). Over amorphous materials of all sorts, they were 1% high and 2% for 50 bond lengths, and 1% high and 13% for 53 coordination numbers. Between like materials the Tauc gap did no better than predicting no change. There were too few cases to judge dielectric constant κ. No formation energy or thermal conductivity was compared.", "properties": {"density": {"bar": "met", "least_change_taken_as_resolved": "10%"}, "Young's modulus": {"bar": "missed, with an error in a change of 20%, against a bar of 13% and 44% for predicting no change", "least_change_taken_as_resolved": "22%"}, "refractive index": {"bar": "missed, with an error in a change of 11%, against a bar of 3.5% and 22% for predicting no change", "least_change_taken_as_resolved": "13%"}, "mean bond length": {"bar": "missed, with an error in a change of 2.7% among films, against a bar of 2% and 22% for predicting no change", "least_change_taken_as_resolved": "4%"}, "mean coordination number": {"bar": "missed, with an error in a change of 13% (15% among films), against a bar of 10% and 69% for predicting no change", "least_change_taken_as_resolved": "17%"}}, "failed": {"Tauc gap, between like materials": "an error in a change of 29%, against a bar of 9% and 24% for predicting no change"}}, "atoms_in_the_cell": {"Ge": 40, "S": 34, "Se": 26}, "density_g_per_cm3": 3.735, "youngs_modulus_gpa": 21.888, "mean_coordination": 2.74, "mean_bond_length_angstrom": 2.33, "formation_energy_ev_per_atom": -0.219, "static_dielectric_constant": 10.355, "refractive_index": 2.588, "tauc_gap_ev": 1.573, "bulk_modulus_gpa": 15.968, "shear_modulus_gpa": 8.607, "electronic_dielectric_constant": 6.443, "hse06_gap_between_levels_at_gamma_ev": 1.535, "failures": [], "structure_from_the_learned_potential": {"cubic_cell_side_angstrom": 13.849, "positions_angstrom": {"Ge": [[11.245, 7.961, 3.185], [7.031, 4.881, 9.064], [5.706, 12.63, 0.291], [2.263, 6.797, 12.072], [2.811, 11.147, 2.913], [9.432, 12.928, 13.655], [5.118, 1.4, 5.984], [3.732, 1.066, 12.303], [4.345, 5.896, 5.063], [7.566, 10.132, 12.374], [6.503, 8.461, 4.982], [8.237, 7.081, 10.965], [13.054, 0.972, 6.325], [11.375, 12.178, 8.053], [3.834, 6.956, 8.519], [11.512, 1.907, 13.167], [8.378, 4.111, 6.963], [12.205, 5.129, 11.439], [4.93, 0.642, 9.146], [11.589, 11.806, 4.609], [9.66, 9.738, 9.558], [8.808, 10.768, 6.315], [7.649, 6.28, 5.714], [1.301, 7.58, 4.317], [4.816, 3.963, 10.101], [0.85, 11.014, 0.336], [8.942, 1.833, 1.823], [1.905, 13.615, 8.228], [13.23, 5.13, 3.085], [0.952, 3.226, 13.539], [7.637, 2.035, 11.418], [6.419, 6.635, 2.201], [13.228, 7.473, 8.761], [13.268, 11.054, 2.955], [2.71, 5.42, 1.998], [9.611, 5.119, 2.584], [2.859, 9.871, 7.722], [11.787, 3.657, 8.246], [6.102, 0.404, 3.275], [1.569, 10.186, 10.619]], "S": [[10.265, 7.997, 10.777], [6.739, 1.973, 1.766], [0.425, 5.281, 12.801], [9.714, 13.597, 1.915], [7.166, 0.477, 5.17], [9.356, 10.701, 13.64], [1.011, 10.002, 4.171], [11.46, 6.006, 1.628], [12.211, 2.768, 11.277], [2.703, 3.398, 1.048], [11.183, 13.63, 12.48], [2.98, 5.447, 10.158], [7.345, 7.952, 12.799], [0.891, 6.734, 1.941], [9.573, 2.851, 13.774], [4.26, 13.193, 7.475], [7.052, 8.678, 2.785], [3.57, 2.408, 9.051], [6.274, 5.219, 4.006], [2.752, 4.711, 4.115], [13.401, 5.163, 9.368], [11.387, 11.069, 9.977], [3.89, 0.084, 0.456], [2.614, 9.877, 0.911], [9.266, 12.625, 7.418], [9.621, 10.804, 4.22], [7.702, 10.635, 10.194], [4.253, 8.106, 4.926], [9.565, 8.993, 7.438], [4.345, 13.284, 10.94], [9.533, 6.547, 4.306], [12.771, 10.03, 1.034], [6.367, 12.218, 2.341], [1.027, 11.114, 8.646]], "Se": [[11.5, 0.31, 4.621], [12.802, 6.922, 4.884], [1.278, 13.807, 5.878], [5.372, 10.523, 13.174], [0.279, 8.192, 11.126], [7.369, 13.512, 12.573], [4.383, 6.792, 1.007], [12.586, 10.873, 6.501], [0.857, 12.781, 2.034], [13.075, 2.319, 1.069], [0.837, 11.955, 12.043], [3.742, 9.477, 10.129], [5.309, 2.944, 12.306], [3.908, 0.844, 3.877], [4.583, 4.876, 7.085], [6.748, 7.298, 9.147], [9.92, 3.032, 3.62], [6.466, 10.579, 6.032], [7.953, 5.384, 0.922], [10.21, 5.487, 7.714], [1.575, 7.63, 7.482], [8.441, 4.745, 11.101], [7.16, 1.293, 9.073], [12.365, 0.392, 8.567], [13.052, 3.297, 6.083], [1.515, 1.736, 11.794]]}}, "structure_relaxed_by_dft": {"cubic_cell_side_angstrom": 13.906, "positions_angstrom": {"Ge": [[12.174, 7.97, 2.989], [7.044, 4.883, 8.952], [5.732, 12.666, 0.292], [2.625, 7.175, 11.872], [2.823, 10.917, 3.045], [9.399, 12.968, 13.78], [5.367, 1.47, 6.038], [3.704, 1.085, 12.371], [4.236, 5.925, 4.88], [7.609, 10.135, 12.448], [6.487, 8.469, 4.965], [8.249, 7.084, 10.933], [13.152, 0.993, 6.536], [11.428, 12.221, 8.155], [3.776, 6.825, 8.262], [11.58, 1.747, 13.226], [8.453, 4.181, 6.824], [12.254, 4.986, 11.783], [4.999, 0.696, 9.222], [11.653, 11.989, 4.72], [9.707, 9.76, 9.598], [8.871, 10.833, 6.349], [7.666, 6.25, 5.484], [1.234, 7.426, 4.292], [4.856, 4.022, 10.108], [0.921, 11.232, 0.424], [9.068, 1.923, 1.836], [2.028, 13.651, 8.311], [13.425, 5.187, 2.688], [0.951, 3.001, 13.649], [7.6, 2.18, 11.646], [6.396, 6.689, 2.034], [13.117, 7.465, 8.954], [13.377, 11.347, 3.081], [2.489, 5.354, 1.421], [9.661, 5.29, 2.605], [2.884, 9.587, 7.975], [11.65, 3.714, 8.377], [6.213, 0.49, 3.259], [1.439, 10.2, 10.788]], "S": [[10.295, 7.99, 10.797], [6.852, 2.041, 1.745], [0.392, 5.082, 13.092], [9.79, 13.708, 1.964], [7.345, 0.524, 5.14], [9.338, 10.729, 13.779], [0.875, 10.053, 4.247], [11.456, 6.056, 1.521], [12.27, 2.652, 11.357], [2.698, 3.014, 1.081], [11.069, 13.594, 12.468], [3.012, 5.503, 10.116], [7.38, 7.941, 12.798], [0.381, 7.349, 2.038], [9.727, 2.879, 13.827], [4.369, 13.281, 7.544], [6.877, 8.757, 2.744], [3.612, 2.44, 9.071], [6.171, 5.25, 3.853], [2.563, 4.997, 3.814], [13.264, 5.169, 9.562], [11.466, 11.044, 10.048], [3.938, 0.083, 0.464], [2.55, 9.864, 0.904], [9.291, 12.659, 7.557], [9.707, 10.957, 4.272], [7.764, 10.682, 10.273], [4.227, 8.159, 5.012], [9.63, 9.044, 7.47], [4.422, 13.379, 11.007], [9.4, 6.851, 4.134], [12.771, 10.563, 1.063], [6.381, 12.321, 2.367], [1.121, 11.081, 8.77]], "Se": [[11.517, 0.427, 4.876], [12.916, 6.447, 4.91], [1.322, 13.89, 5.99], [5.433, 10.52, 13.281], [0.24, 8.167, 11.299], [7.37, 13.573, 12.665], [4.49, 6.691, 0.729], [12.66, 10.973, 6.582], [1.171, 12.889, 2.212], [13.17, 1.878, 1.045], [0.933, 12.083, 12.132], [3.616, 9.249, 10.523], [5.232, 3.025, 12.383], [4.082, 1.106, 3.961], [4.299, 4.78, 6.906], [6.714, 7.321, 9.161], [9.98, 3.175, 3.647], [6.526, 10.601, 6.032], [8.029, 5.38, 0.913], [10.271, 5.589, 7.491], [1.394, 7.576, 7.587], [8.537, 4.741, 10.958], [7.219, 1.407, 9.248], [12.471, 0.328, 8.757], [13.215, 3.313, 6.402], [1.508, 1.699, 11.74]]}}, "run_times": ["melt and quench on a learned NEP in LAMMPS, and an anneal on PET-MAD-S 1.6, 6 runs (100 atoms): 842 to 1,342 s each on 4 vCPUs (AMD EPYC, Intel Xeon).", "r²SCAN+rVV10 relaxation in VASP, 6 runs (100 atoms): 460 to 1,731 s each on 16 vCPUs (AMD EPYC, Intel Xeon).", "r²SCAN response to a field in VASP, 4 runs (100 atoms): 2,198 to 3,121 s each on 16 vCPUs (AMD EPYC).", "r²SCAN+rVV10 force constants in VASP, 4 runs (100 atoms): 432 to 621 s each on 16 vCPUs (AMD EPYC, Intel Xeon).", "r²SCAN+rVV10 elastic constants in VASP, 6 runs (100 atoms): 660 to 1,200 s each on 16 vCPUs (AMD EPYC, Intel Xeon).", "HSE06 levels in VASP, 4 runs (100 atoms): 195 to 243 s each on 16 vCPUs (AMD EPYC, Intel Xeon).", "r²SCAN optical spectrum in VASP, 4 runs (100 atoms): 324 to 712 s each on 16 vCPUs (AMD EPYC, Intel Xeon)."]}